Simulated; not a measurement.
{"formula": "PbTiO4", "space_group": "I4_1md", "property": "piezoelectric response", "method": {"name": "r²SCAN, from the Berry phases and stresses of strained cells, the Born charges and the vibrations at Γ, at 0 K", "program": "dft", "known_error": "In our tests of r²SCAN on three crystals like wurtzite, d₃₃ was 2 to 20% from the measured one, and a soft crystal's coefficients, or those whose electrons' and atoms' parts largely cancel, can be much further off."}, "notes": ["The values leave out spin–orbit coupling.", "The remaining notes are on the crystal's structure and ground state.", "The gap in r²SCAN is typically 20 to 30% too narrow, by our tests."], "caution": "Some of these results are doubtful; see the notes after them.", "structure": {"cell": {"a": 6.745, "c": 6.41}, "sites": [["Pb", "4a", 0, 0, 0], ["Ti", "4a", 0, 0, 0.4947], ["O", "8b", 0, 0.3021, 0.5214], ["O", "8b", 0, 0.3105, 0.9758]], "relaxed_in": "r²SCAN", "starting_structure": "a calculated one from the Alexandria database"}, "values": {"largest_longitudinal_e_C_per_m2": null, "largest_longitudinal_d_pC_per_N": null, "largest_shear_d_pC_per_N": null, "size_of_hydrostatic_d_pC_per_N": null, "largest_longitudinal_g_mV_m_per_N": null, "largest_thickness_coupling_k2_percent": null, "largest_shear_thickness_coupling_k2_percent": null, "largest_clamped_film_e31f_C_per_m2": null, "largest_harvesting_figure_GPa": null, "e_C_per_m2": null, "d_pC_per_N": null}, "ground_state": {"method": "r²SCAN", "program": "dft", "energy_above_hull_meV_per_atom": 75, "magnetic_order": "none"}, "notes_on_the_results": {"notes": ["No reliable coefficients were found. The lowest vibration at Γ has a frequency of 16i cm⁻¹, which is within its error of zero, so the calculation can't tell whether the crystal would distort. That vibration's kinetic energy is 67% Ti, 18% O and 14% Pb."]}, "run_times": {"this_property": ["r²SCAN DFPT Γ-point phonons, permittivity and Born charges with their ground state (12 atoms, 5×5×5 k-mesh, further k-points of its own for the field's response): 38 s on 16 vCPUs (AMD EPYC).", "r²SCAN DFPT Γ-point phonons with their ground state (12 atoms, 8×8×8 k-mesh): 85 s on 16 vCPUs (AMD EPYC).", "Together these used 33 vCPU-minutes."]}}